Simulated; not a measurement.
{"conductor": "CuAl2 (θ phase)", "boundary": "(101)[010] symmetric tilt boundary", "disorientation_deg": 77, "guest": "Co in place of Cu", "series": ["The resistance that guests add to the (101)[010] symmetric tilt boundary of CuAl2 (θ phase)", "The resistance that Co adds to conductors' grain boundaries"], "method": "Landauer transmission at zero bias between two semi-infinite perfect crystals, from plane-wave PAW DFT in our DFT code, in r²SCAN, PBEsol and LAK (the meta-GGA of Lebeda, Aschebrock and Kümmel), all on one structure. The junction's potential comes from a slab of 81 atoms, with about 15 Å or more of each crystal, k-points that span 38 Å or more, a Gaussian smearing of 0.1 eV and no search for lower electronic states. Each crystal's potential comes from a bulk run of its own. The plane waves fade out smoothly around 510 eV in r²SCAN, 390 eV in PBEsol and 570 eV in LAK. The conductance per area, G, is averaged over the electrons' energies at 300 K, with the atoms at rest, and is summed over 1,854 inequivalent k-points in r²SCAN, which the program refined. With G₁ and G₂ the perfect crystals' ballistic conductances, the specific resistance is 1/G − (1/G₁ + 1/G₂)/2, a formula that takes the arriving electrons' directions to be randomised. 1 fΩ m² is 10⁻¹⁵ Ω m². Those sizes and methods are of the cell with 4.34 guests per nm². The clean boundary has the same cutoffs, in its own repeat.", "structure_found_by": "The clean boundary is flat, ordered and at 0 K. 2,770 trials on interatomic potentials, ranked by the learned potential PET-MAD, proposed its forms, at the crystal's own composition. r²SCAN relaxed the best in a periodic bicrystal, whose boundaries are about 13 Å apart, and this is the lowest that ended soundly, or the simplest that ties with it. It was then set between two perfect crystals at r²SCAN's lattice, which were held at the offset of that bicrystal's grains, and r²SCAN relaxed the 21 Å between them again, in a slab with about 7 Å or more of each. At 1.08 guests per nm², a learned potential proposed the guest's sites, r²SCAN relaxed 2 of them, and the lowest sound one was taken. Each denser cell starts from that site in a smaller repeat, with no new search, so it needn't be the lowest form at its coverage, and whether it would form wasn't calculated. Every cell was relaxed as a bicrystal with guests at one of its two boundaries, whose grains could part and slide, and then between perfect crystals as the clean one was. The guests are an ordered array, and not a random one. The dilute guest had no moment over 0.1 μB, so no cell has spin.", "tests": "On 15 ordered grain boundaries in 11 conductors, 25 Å of each crystal in the slab changed the resistance by at most 0.5%. Relaxing a region about 10 Å thicker around each of those boundaries changed its resistance by at most 2%. As a second code, SIESTA with TBtrans repeated 200 of our smaller ordered boundaries in PBEsol, on the same structures and by the same formula. Of those, 95 had a guest, and 183 were drawn at random. It gave no result on 2 more. Our DFT code's whole resistance differed from SIESTA's by a median 1.3%, and by at most 20%. In seven null tests, in which the guest was the host's own atom in a shaken supercell, the resistance came within 1.5% of the clean boundary's, and our margin for a real change is twice that. Without the refined run, what the guests add in the main method moved by a median 0.2% of the clean boundary's resistance, and by at most 3%, in 51 cells of 19 cases. A null test at copper's coherent twin was then 3.6% off, so without that run the margin is 7% at a boundary that reflects under a tenth.", "lab_check": "We found no usable measurement of what a known amount of an impurity adds to a boundary's resistance. On elemental metals' clean boundaries this method missed its lab check, as in earlier studies, since real polycrystals resisted up to several times as much.", "the_dilute_site": {"about": "A negative energy favours the boundary over the guest's lowest such site in the bulk. In 20 tests, twice the area moved such an energy by about 0.04 eV on average (3 to 6% of the mean size), and by 0.2 eV at most. The lab check above isn't of these energies.", "sort": "in place of Cu", "distance_from_the_boundary's_plane_A": 1.97, "segregation_energy_eV": {"r²SCAN": -0.2, "PBEsol": -0.19, "RPBE": -0.19}}, "by_coverage": [{"guests_per_nm2": 1.08, "guests'_spacing_along_their_rows_and_between_those_A": [9.8, 9.5], "doubts": ["Some of these results are doubtful; see the notes after them."], "results": {"r²SCAN": {"specific_resistance_fOhm_m2": 0.724, "conductance_per_fOhm_m2": 0.572, "perfect_crystal's_ballistic_conductance_per_fOhm_m2": 0.976, "percent_of_channels_reflected": 41.4, "program's_estimate_of_the_k_sum's_error_in_the_conductance_percent": 0.7}, "PBEsol": {"specific_resistance_fOhm_m2": 0.682, "conductance_per_fOhm_m2": 0.5986, "perfect_crystal's_ballistic_conductance_per_fOhm_m2": 1.01, "percent_of_channels_reflected": 40.8, "program's_estimate_of_the_k_sum's_error_in_the_conductance_percent": 0.7}, "LAK": {"specific_resistance_fOhm_m2": 0.739, "conductance_per_fOhm_m2": 0.5607, "perfect_crystal's_ballistic_conductance_per_fOhm_m2": 0.957, "percent_of_channels_reflected": 41.4, "program's_estimate_of_the_k_sum's_error_in_the_conductance_percent": 0.7}}, "clean_boundary's_specific_resistance_fOhm_m2": {"r²SCAN": 0.669, "PBEsol": 0.638, "LAK": 0.677}, "added_resistance_fOhm_m2": {"r²SCAN": 0.055, "PBEsol": 0.045, "LAK": 0.062}, "added_as_percent_of_the_clean": {"r²SCAN": 8, "PBEsol": 7, "LAK": 9}, "agreement": "All 3 methods with a value have it raise the resistance, by 7% to 9%.", "in_r²SCAN": {"guest's_neighbours_within_1.25_times_its_shortest_bonds_A": {"Al": [2.32, 2.44, 2.46, 2.46, 2.46, 2.51, 2.52, 2.53], "Cu": [2.42, 2.56]}, "widening_over_the_clean_boundary_A": -0.01, "grains'_slide_from_the_start_A": 0.01, "largest_change_in_a_distance_under_3.5_A_from_the_start_A": 0.04, "guest's_Bader_charge_e": "left out, as the program doubted its basins"}, "notes_on_the_results": {"doubts": ["In r²SCAN and PBEsol and LAK this cell or the clean one lacks the second, refined self-consistent run, so their difference is less sure."]}}, {"guests_per_nm2": 4.34, "guests'_spacing_along_their_rows_and_between_those_A": [4.9, 4.7], "doubts": ["Some of these results are doubtful; see the notes after them."], "results": {"r²SCAN": {"specific_resistance_fOhm_m2": 0.977, "conductance_per_fOhm_m2": 0.4997, "perfect_crystal's_ballistic_conductance_per_fOhm_m2": 0.977, "percent_of_channels_reflected": 48.8, "program's_estimate_of_the_k_sum's_error_in_the_conductance_percent": 0.7}, "PBEsol": {"specific_resistance_fOhm_m2": 0.91, "conductance_per_fOhm_m2": 0.5267, "perfect_crystal's_ballistic_conductance_per_fOhm_m2": 1.01, "percent_of_channels_reflected": 47.9, "program's_estimate_of_the_k_sum's_error_in_the_conductance_percent": 0.8}, "LAK": {"specific_resistance_fOhm_m2": 1.01, "conductance_per_fOhm_m2": 0.4868, "perfect_crystal's_ballistic_conductance_per_fOhm_m2": 0.957, "percent_of_channels_reflected": 49.1, "program's_estimate_of_the_k_sum's_error_in_the_conductance_percent": 0.6}}, "clean_boundary's_specific_resistance_fOhm_m2": {"r²SCAN": 0.669, "PBEsol": 0.638, "LAK": 0.677}, "added_resistance_fOhm_m2": {"r²SCAN": 0.309, "PBEsol": 0.273, "LAK": 0.332}, "added_as_percent_of_the_clean": {"r²SCAN": 46, "PBEsol": 43, "LAK": 49}, "agreement": "All 3 methods with a value have it raise the resistance, by 43% to 49%.", "in_r²SCAN": {"guest's_neighbours_within_1.25_times_its_shortest_bonds_A": {"Al": [2.31, 2.43, 2.45, 2.49, 2.52, 2.55, 2.57, 2.6], "Cu": [2.41, 2.58]}, "widening_over_the_clean_boundary_A": -0.02, "grains'_slide_from_the_start_A": 0.06, "largest_change_in_a_distance_under_3.5_A_from_the_start_A": 0.07, "guest's_Bader_charge_e": -3.39}, "notes_on_the_results": {"doubts": ["In r²SCAN and PBEsol and LAK this cell or the clean one lacks the second, refined self-consistent run, so their difference is less sure."]}}], "the_boundary": {"about": "In r²SCAN, for the clean boundary in the periodic bicrystal. A bond joins unlike atoms within 3.2 Å. An atom is disturbed if its neighbours lie, as a root mean square, over a tenth of the shortest bond from their places in either grain. So small an energy is sensitive to the k-points. ", "lattice_constants_A": [6.001, 6.001, 4.8], "energy_J_m2": 0.232, "excess_volume_A3_per_A2": 0.16, "repeat's_area_A2": 23.1, "the_boundary's_plane_is": "a mirror", "disturbed_atoms_per_nm2": 13.0, "net_bonds_missing_per_nm2": 0.0, "shortest_distances_A": {"bicrystal": {"Al–Al": 2.66, "Al–Cu": 2.4, "Cu–Cu": 2.41}, "bulk": {"Al–Al": 2.7, "Al–Cu": 2.56, "Cu–Cu": 2.4}}}, "structure_at_4.34_guests_per_nm2": {"guest's_place_among_the_atoms_between_counted_from_0": 13, "repeat_in_the_plane_A": [[3.0007, 3.8423, 0.0], [-3.0007, 3.8423, 0.0]], "lower_crystal": {"fills_the_heights_below_A": 2.896, "vectors_A": [[3.0007, 3.8423, 0.0], [-3.0007, 3.8423, 0.0], [0.0, 2.9978, 3.7484]], "atoms_A": [["Cu", 2.994, 5.423, 3.833], ["Cu", 2.994, 6.922, 5.707], ["Al", 6.951, 3.927, 3.493], ["Al", 2.039, 4.575, 6.048], ["Al", 3.95, 3.077, 4.173], ["Al", 5.039, 5.426, 5.367]]}, "atoms_between_A": [["Al", 0.954, 3.925, 3.481], ["Cu", -0.002, 1.583, 3.817], ["Al", -2.041, 3.081, 4.18], ["Al", -0.946, 5.412, 5.348], ["Cu", 0.014, 3.071, 5.696], ["Al", 2.064, 4.554, 6.035], ["Al", -2.029, 3.047, 7.207], ["Cu", 0.015, 4.548, 7.577], ["Al", 0.95, 2.194, 7.878], ["Al", 2.059, 4.525, 9.157], ["Cu", -0.004, 6.032, 9.409], ["Al", -1.022, 3.704, 9.807], ["Al", 0.953, 2.175, 10.923], ["Co", 3.002, 3.744, 11.256], ["Al", 1.039, 5.273, 11.648], ["Al", -1.108, 3.759, 12.973], ["Al", 2.074, 2.916, 13.207], ["Cu", -0.001, 1.506, 13.277], ["Al", 0.946, 5.245, 14.798], ["Cu", -2.946, 3.802, 15.226], ["Al", 0.947, 2.269, 15.573], ["Al", -0.927, 3.77, 16.757], ["Cu", 0.028, 6.114, 17.065], ["Al", 2.073, 4.627, 17.428], ["Al", 0.981, 2.282, 18.624], ["Cu", 0.027, 4.633, 18.951], ["Al", -2.019, 3.133, 19.299], ["Al", 2.069, 4.632, 20.484], ["Cu", 0.02, 3.14, 20.83], ["Al", -0.945, 5.483, 21.162], ["Al", -2.038, 3.145, 22.344], ["Cu", 0.005, 1.645, 22.703], ["Al", 0.963, 3.989, 23.04]], "upper_crystal": {"fills_the_heights_above_A": 23.63, "vectors_A": [[-3.0007, -3.8423, 0.0], [3.0007, -3.8423, 0.0], [0.0, -2.9978, 3.7484]], "atoms_A": [["Cu", -2.999, 2.301, 17.071], ["Cu", -2.999, 0.802, 18.945], ["Al", -6.955, 3.797, 16.73], ["Al", -2.043, 3.149, 19.285], ["Al", -3.955, 4.648, 17.411], ["Al", -5.044, 2.298, 18.605]]}}, "run_times": ["r²SCAN relaxation between two leads, in our DFT code (57 atoms): 10 s on one H200.", "r²SCAN relaxation of a bicrystal and its third vector, in our DFT code (168 atoms): 76 s on 32 vCPUs (AMD EPYC).", "r²SCAN relaxation of a bicrystal and its third vector, in our DFT code (168 atoms): 13 s on one H200.", "r²SCAN relaxation between two leads, in our DFT code, 2 runs (57 to 228 atoms): 43 to 403 s each on 32 vCPUs (AMD EPYC, Intel Xeon).", "r²SCAN transmission in our DFT code, 2 runs (81 to 324 atoms): 100 to 519 s each on one H100.", "PBEsol transmission in our DFT code, 2 runs (81 to 324 atoms): 62 to 350 s each on one H100.", "LAK transmission in our DFT code, 2 runs (81 to 324 atoms): 100 to 561 s each on one H100.", "r²SCAN transmission in our DFT code (81 atoms): 681 s on 32 vCPUs (AMD EPYC).", "PBEsol transmission in our DFT code (81 atoms): 522 s on 32 vCPUs (AMD EPYC).", "LAK transmission in our DFT code (81 atoms): 1,171 s on 32 vCPUs (AMD EPYC).", "r²SCAN relaxation of a bicrystal and its third vector, in our DFT code, 2 runs (42 atoms): 29 to 144 s each on 16 vCPUs (AMD EPYC, Intel Xeon)."]}